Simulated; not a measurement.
{"formula": "Pb2PuO5", "space_group": "C2/m", "property": "relaxed structure and formation energy", "method": {"name": "r²SCAN", "program": "dft", "known_error": "On layered and molecular crystals in our tests, it missed measured formation enthalpies by 0.09 eV per atom on average, and without dispersion forces made volumes 4% too large."}, "notes": ["A learned potential took the relaxation's first steps, and DFT finished it. No distortion of lower symmetry was looked for, except any that an order of spins or orbitals brings, so the crystal may be unstable against one.", "The values with spin–orbit coupling rest on a further run, with no atom moved and the spins started along c. All the others leave it out. With Pa to Cm we haven't tested the coupling's effect on the formation energy against measurement, and it can differ much between functionals and between programs.", "The hull is built from a list of measured and predicted phases of these elements, in the same method. Most of those were relaxed by a learned potential and then loosely by DFT, which in a few left the potential's cell as it was.", "In our tests the cohesive energies of Th to Cm missed by up to 1 eV per atom.", "Without spin–orbit coupling, which lowers free atoms of Tl, Pb, Bi and Po, the cohesive energy is too high.", "The density takes Pu's mass number as 244.", "A label such as O1 counts that element's sites, in the structure's order.", "The formation energy is relative to fcc Pb, distorted δ-Pu (not its usual form, antiferromagnetic in r²SCAN, unlike the real metal) and O₂ molecules.", "Our list of phases has no other structure of this formula, so none was compared.", "A partly filled 5f shell has several states in r²SCAN, and a calculation can end in one that is up to 0.1 eV per atom above the lowest, with another gap and another ranking of the magnetic orders.", "The moments on plutonium are the spins alone, without the orbital moment, which opposes the spin and is usually as large or larger. The real moments on plutonium, and their order, may be quite different, or they may vanish.", "Plutonium has no stable isotope, so this crystal is radioactive.", "Its gap is called direct or indirect in the zone of the magnetic cell, which is twice as large as the crystal's primitive cell and folds its bands. r²SCAN puts the filled 5f levels of plutonium too high and the empty ones too low, so the real gap may be much wider than r²SCAN's, as it was by 1.5 to 2 eV in our tests of three dioxides.", "r²SCAN can choose the wrong magnetic order, or give one to a crystal that really has none."], "structure": {"cell": {"a": 12.01, "b": 4.266, "c": 5.93, "beta": 117.32}, "sites": [["Pb", "4i", 0.3304, 0, 0.2896], ["Pu", "2a", 0, 0, 0], ["O", "2b", 0, 0.5, 0], ["O", "4i", 0.1285, 0, 0.3389], ["O", "4i", 0.1569, 0, 0.9032]], "relaxed_in": "r²SCAN", "before_relaxation": {"source": "a calculated one from the Alexandria database", "space_group": "C2/m", "cell": {"a": 12.199, "b": 4.222, "c": 5.967, "beta": 118.56}, "sites": [["Pb", "4i", 0.3267, 0, 0.3177], ["Pu", "2a", 0, 0, 0], ["O", "2b", 0, 0.5, 0], ["O", "4i", 0.1388, 0, 0.3676], ["O", "4i", 0.145, 0, 0.9047]]}}, "values": {"formation_energy_eV_per_atom": -1.982, "energy_above_hull_meV_per_atom": 52, "cohesive_energy_eV_per_atom": 4.87, "band_gap_eV": 1.03, "gap_is_direct": false, "least_direct_gap_eV": 1.07, "density_g_per_cm3": 9.08, "volume_Å3_per_atom": 16.87, "magnetic_order": "antiferromagnetic", "kind_of_order_is_decided_in_this_method": true, "net_moment_μB_per_formula_unit": 0.0, "formation_energy_with_spin_orbit_eV_per_atom": -1.964, "band_gap_with_spin_orbit_eV": 0.95, "dimensions_of_bonding": 2, "is_polar": false, "nearest_neighbours_Å": {"Pu–O": 1.89, "Pb–O": 2.28}, "neighbours": {"Pb": "6 O (4 at 2.28 to 2.57 and 2 at 2.94 Å) [1 more O at 3.21 Å]", "Pu": "6 O (2 at 1.89, 2 at 2.13 and 2 at 2.21 Å, the nearest two 180° apart) [PuO₆ octahedron, uneven bonds, angles 84 to 96°]", "O1": "2 Pu at 2.13 Å (180° apart)", "O2": "1 Pu at 1.89 Å and 3 Pb (1 at 2.57 and 2 at 2.94 Å)", "O3": "1 Pu at 2.21 Å and 3 Pb (1 at 2.28 and 2 at 2.46 Å)"}, "shortest_distances_of_other_pairs_Å": {"Pb–Pu": 3.53, "Pb–Pb": 3.67}, "lowest_mixture_of_other_formulas": [{"formula": "Pb3O4", "space_group": "P4_2/mbc", "share_of_atoms": 0.438, "formation_energy_eV_per_atom": -1.166, "structure_is_from": "the Materials Project"}, {"formula": "PuO2", "space_group": "Fm-3m", "share_of_atoms": 0.375, "formation_energy_eV_per_atom": -3.581, "structure_is_from": "the Materials Project"}, {"formula": "PbO2", "space_group": "P4_2/mnm", "share_of_atoms": 0.188, "formation_energy_eV_per_atom": -0.964, "structure_is_from": "the Materials Project"}], "energy_above_that_mixture_meV_per_atom": 52}, "notes_on_the_results": {"notes": ["Through its 6 O, Pb shares edges with 6 Pb and 1 Pu, and corners with 4 Pu. Through its 6 O, Pu shares edges with 2 Pb, and corners with 8 Pb and 2 Pu (Pu–O–Pu 180°).", "The strongest bonds, judged by their lengths, form layers, and the shortest contact between those is Pb–O at 2.94 Å.", "The relaxed crystal is itself among the listed phases, one from Alexandria.", "Spin–orbit coupling changes the gap by at most a third, and on average narrows the direct gaps by under a third of the least one, so the bands are taken not to be inverted by it."]}, "run_times": {"relaxation_and_ground_state": ["The learned potential PET-OMat, first guess at the structure, which DFT may not use (8 atoms): 7 s on 4 vCPUs (AMD EPYC).", "r²SCAN single point, 8 runs (8 atoms): from 14 s (135 k-points, light settings) to 54 s (80 k-points, spin-polarised) on 4 vCPUs (Intel Xeon), summing to 4.8 min.", "r²SCAN single point, 12 runs (spin-polarised): from 15 s (8 atoms, 384 k-points) to 3.7 min (16 atoms, 98 k-points, light settings) on 16 vCPUs, summing to 10 min.", "r²SCAN relaxation, 4 runs (spin-polarised): from 28 s (8 atoms, 315 k-points, 2 steps) to 3.2 min (16 atoms, 210 k-points, 6 steps) on 16 vCPUs, summing to 5.8 min.", "r²SCAN single point with band energies, 4 runs (16 atoms, spin-polarised): from 34 s (24 k-points, bands at 14 k-points) to 3.0 min (210 k-points, bands at 145 k-points) on 16 vCPUs (Intel Xeon), summing to 6.3 min.", "r²SCAN+SOC single point with band energies, 2 runs (16 atoms, 24 k-points): 1.8 min (bands at 14 k-points) and 22 min (with a search for the band edges over many further k-points) on 16 vCPUs (Intel Xeon).", "Together these used 13 vCPU-hours."]}}